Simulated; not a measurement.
{"formula": "Na4IrO5", "space_group": "P-1", "property": "electric field gradients and quadrupole couplings", "method": {"name": "r²SCAN", "program": "dft", "known_error": "These runs use the DFT code's usual PAW data, as the ground state did."}, "notes": ["The gradients are for atoms at rest. Vzz is the tensor's principal value of largest size. A coupling is the size of eQVzz/h, for the isotope's tabulated quadrupole moment Q (Stone, IAEA, INDC(NDS)-0833, 2021). A site's number counts its element's sites in the structure's order.", "Spin–orbit coupling is left out, which can move the gradients at and beside Ir. In our tests it moved some heavy elements' by next to nothing, and Bi's in Bi₂Se₃ by over half.", "The gradients are those of the magnetic state, whose order, uneven filling of the orbitals or slight distortion can give a site a gradient or an asymmetry that the structure's symmetry forbids. Where it makes a site's atoms differ, the largest is given. An NQR line leaves out the hyperfine field of that order, which would split it.", "The gradient at Ir depends on how its open d shell is filled, which spin–orbit coupling, left out here, can change. In our tests on four salts of Fe with nearly degenerate d orbitals, the splittings were mostly 1.6 to 3 times too large.", "The remaining notes are on the crystal's structure and ground state.", "With spin–orbit coupling a gap in r²SCAN is usually too narrow, so it needn't be nearer the real one than the gap without.", "The magnetic orders were compared without spin–orbit coupling, which is strong on Ir, and can change which is lowest.", "r²SCAN can choose the wrong magnetic order, or give one to a crystal that really has none."], "caution": "Some of these results are doubtful; see the notes after them.", "values": {"sites": {"Na1": {"Vzz_1e21_V_per_m2": -1.39, "asymmetry": 0.65, "isotope": "23Na", "quadrupole_coupling_size_MHz": 3.48, "highest_NQR_line_MHz": 1.86}, "Na2": {"Vzz_1e21_V_per_m2": 2.58, "asymmetry": 0.72, "isotope": "23Na", "quadrupole_coupling_size_MHz": 6.5, "highest_NQR_line_MHz": 3.51}, "Na3": {"Vzz_1e21_V_per_m2": 1.86, "asymmetry": 0.81, "isotope": "23Na", "quadrupole_coupling_size_MHz": 4.69, "highest_NQR_line_MHz": 2.59}, "Na4": {"Vzz_1e21_V_per_m2": 0.82, "asymmetry": 0.93, "isotope": "23Na", "quadrupole_coupling_size_MHz": 2.06, "highest_NQR_line_MHz": 1.17}, "Na5": {"Vzz_1e21_V_per_m2": -1.22, "asymmetry": 0.36, "isotope": "23Na", "quadrupole_coupling_size_MHz": 3.06, "highest_NQR_line_MHz": 1.56}, "Ir": {"Vzz_1e21_V_per_m2": -19.0, "asymmetry": 0.36, "Vzz_axis": "towards a neighbouring O", "isotope": "191Ir", "quadrupole_coupling_size_MHz": 375, "highest_NQR_line_MHz": 191}, "O1": {"Vzz_1e21_V_per_m2": 7.59, "asymmetry": 0.1, "isotope": "17O", "quadrupole_coupling_size_MHz": 4.7, "highest_NQR_line_MHz": 1.41}, "O2": {"Vzz_1e21_V_per_m2": 10.1, "asymmetry": 0.5, "isotope": "17O", "quadrupole_coupling_size_MHz": 6.28, "highest_NQR_line_MHz": 1.8}, "O3": {"Vzz_1e21_V_per_m2": 7.5, "asymmetry": 0.03, "isotope": "17O", "quadrupole_coupling_size_MHz": 4.64, "highest_NQR_line_MHz": 1.39}, "O4": {"Vzz_1e21_V_per_m2": -10.2, "asymmetry": 0.51, "isotope": "17O", "quadrupole_coupling_size_MHz": 6.31, "highest_NQR_line_MHz": 1.81}, "O5": {"Vzz_1e21_V_per_m2": 9.9, "asymmetry": 0.53, "isotope": "17O", "quadrupole_coupling_size_MHz": 6.13, "highest_NQR_line_MHz": 1.75}}}, "structure": {"cell": {"a": 5.617, "b": 5.631, "c": 8.433, "alpha": 109.2, "beta": 101.54, "gamma": 102}, "sites": [["Na", "1a", 0, 0, 0], ["Na", "1f", 0.5, 0, 0.5], ["Na", "2i", 0.0853, 0.198, 0.7041], ["Na", "2i", 0.202, 0.4001, 0.4008], ["Na", "2i", 0.2918, 0.5827, 0.0967], ["Ir", "2i", 0.3971, 0.8013, 0.7979], ["O", "2i", 0.1001, 0.6275, 0.8439], ["O", "2i", 0.1891, 0.8169, 0.5956], ["O", "2i", 0.3028, 0.0198, 0.2422], ["O", "2i", 0.3856, 0.1572, 0.9626], ["O", "2i", 0.4412, 0.4705, 0.6823]], "relaxed_in": "r²SCAN", "starting_structure": "a guess, made by putting other elements into another crystal's structure, and relaxing or resizing it with learned potentials"}, "ground_state": {"method": "r²SCAN", "program": "dft", "energy_above_hull_meV_per_atom": 0, "magnetic_order": "antiferromagnetic"}, "notes_on_the_results": {"notes": ["By Löwdin's projections in the DFT code, Ir's d orbitals hold 6.59 electrons, and dxy + dx²−y² − (dxz + dyz)/2 − dz² is 0.00, with z along the axis of Vzz. These counts move charge from anions to cations, so they compare only between sites with like neighbours, and to about 0.03 electron. A positive imbalance makes Vzz more positive, but uneven p orbitals, which aren't counted, often outweigh it.", "The gradient at Ir is less sure than the known error says.", "Where the asymmetry is near 1, Vzz's sign and axis say little.", "The remaining notes are on the crystal's structure and ground state.", "The ground state's band edges weren't searched for again with spin–orbit coupling, so its gap with that may be too wide.", "Without a U, the gap in r²SCAN of a compound with moments on an open d shell can be several times too narrow."]}, "run_times": {"this_property": ["r²SCAN single point with electric field gradients (40 atoms, 96 k-points, spin-polarised): 41 s on 16 vCPUs (Intel Xeon).", "r²SCAN single point (40 atoms, 96 k-points, spin-polarised): 64 s on 16 vCPUs (AMD EPYC).", "Together these used 28 vCPU-minutes."]}}